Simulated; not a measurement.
{"step": "C2H2* → 2 CH*", "face": "HfN(100)", "about": "Part of a network of reactions for the thermal atomic layer deposition of HfN on itself. The slab was cut from the crystal at rev-vdW-DF2's lattice (a = 4.529 Å), and is 6.9 Å thick, with its lowest 50% of atoms held and Hf and N outermost. In rev-vdW-DF2 it had the lowest surface energy of 6 endings with the film's own formula, of 6 low-index faces that aren't polar, each in its smallest cell. In rev-vdW-DF2's tests of this slab with Cl, CO and an adatom, a finer k-mesh than the energies' moved an energy of adsorption by up to 0.02 eV (1.1%), a wider cell (where the site was the same) by 0.01 eV (0.6%), and more held layers by 0.07 eV (3.0%), where the percentages are of those energies' mean size. Its low work function can bring the program's warning of density in the vacuum, but 7.5 Å more vacuum moved the energies of NH₃, NH₂ and Br by at most 0.001 eV (0.1% of their binding). Vibrations are taken on a rigid slab, so by the reduced mass the stretch of a bond to one of its N, other than H's, can be a quarter or more too low.", "method": "Plane-wave PAW DFT in our DFT code. rev-vdW-DF2 made the structures and vibrations, from starts that learned potentials proposed, and r²SCAN+rVV10, optB88-vdW and RPBE are single points on those structures. optB88-vdW is close kin to rev-vdW-DF2, so their agreement shows little, and RPBE has no dispersion, so it binds large fragments too weakly. A star marks what is adsorbed. Each fragment is alone in its cell on a clean face, where a film that grows is crowded and rough. Energies are electronic, with no zero-point energy unless they say so. The slab is Hf40N40, with its lowest 40 atoms held, in a cell of 1.03 nm² by 22.5 Å, with a dipole correction. Its k-mesh is 2×2 shifted for structures and 3×3 for energies, which are extrapolated from a Gaussian smearing of 0.2 eV. Each energy had a search for lower electronic states. rev-vdW-DF2's also tested for a magnet, and the other methods have spin only where it found one. Wavenumbers are with the slab held still, so by the reduced mass the stretch of a bond to one of its atoms is too low, by up to about half where that atom is much the lighter. Reactants and products are each at their lowest found, and apart, from runs that aren't among those timed here. Free molecules and solids were relaxed in rev-vdW-DF2 too, in cells and meshes of their own, and each method has one cutoff for them and the slab. Atoms count as bonded within 1.22 times the sum of their covalent radii plus 0.1 Å, and hollows of different stacking aren't told apart.", "search": "The learned potential PET-MAD began 18 scans and 40 guesses with the bonds half made, and refined the lowest, which it also tried at 24 other places. Another learned potential climbed from 32 copies of the lowest tops. DFT tried 1 of the lowest paths, and a lower one may exist. Moves between sites and conformers are taken to be faster than the step. One calculator jumped between all these structures, which is the likely cause of any warning on its trajectory's energy.", "known_errors": ["Against 15 barriers of small molecules on Ru, Rh, Ir and NiAl, derived from measurements (three are those of functionals that match molecular beams, one of them RPBE), the mean absolute error was 0.41 eV (46% of the mean size) in rev-vdW-DF2, 0.50 (55%) in r²SCAN+rVV10, 0.35 (39%) in optB88-vdW and 0.16 (18%) in RPBE. On average rev-vdW-DF2 put the 7 from the gas 0.56 eV (77%) too low, the 5 splittings on the surface 0.29 eV (31%) too low and the 3 recombinations 0.28 eV (22%) too high. In rev-vdW-DF2, 29 differences between them of over 0.2 eV (0.87 on average) were 58% off, and 86% had the right sign. So rev-vdW-DF2 missed our pass mark (0.2 eV and 25%, with differences under 50% off and 85% right in sign). RPBE met it. Trends between faces are barely tested. No measured case had a halogen, a precursor or a large ligand, or was on Mo or a silicide.", "A random 162 steps were searched again on PET-MAD alone, about three times as hard and from another seed. In rev-vdW-DF2 its top was over 0.1 eV lower (about 14% of a typical barrier) in 24, and that much higher in 11. Only 10 of the lower ones were converged saddles that lead to the products, and those were at most 0.5 eV lower.", "As a test of the program alone, VASP made r²SCAN+rVV10 single points on the same structures for 1099 steps of smaller fragments without spin. Its barriers differed from our DFT code's by a mean 0.004 eV (0.6% of their mean size), and by at most 0.03."], "outcome": "The top is a saddle that was converged on DFT's forces, with a negative curvature along its mode. DFT relaxations from its two sides gave the structures before and after it. Those could stop at 0.05 eV/Å, so either may be a shelf and no true minimum.", "top_above_the_reactants_eV": {"rev-vdW-DF2": 2.51, "r²SCAN+rVV10": 2.61, "optB88-vdW": 2.67, "RPBE": 2.96, "range": "0.45 eV, 17% of their mean size (0.16 eV without RPBE)"}, "top_above_the_free_molecule_eV": {"rev-vdW-DF2": 0.72, "r²SCAN+rVV10": 0.36, "optB88-vdW": 0.71, "RPBE": 1.51, "range": "1.15 eV, 139% of their mean size (0.36 eV without RPBE)", "signs": "agree"}, "reaction_energy_eV": {"rev-vdW-DF2": 1.48, "r²SCAN+rVV10": 1.52, "optB88-vdW": 1.7, "RPBE": 1.97, "range": "0.49 eV, 29% of their mean size (0.22 eV without RPBE)", "signs": "agree"}, "rates": {"about": "By transition-state theory, at kT/h over the highest in free energy of the top and the two sides, with no tunnelling, diffusion or count of equivalent paths. Where two fragments meet, a constant is per site, and is to be multiplied by both coverages. The adsorbate's atoms vibrate harmonically on a rigid slab, with imaginary modes and those under 50 cm⁻¹ raised to that, which understates the entropy of what is loosely bound.", "°C": [200, 300, 400], "forward": {"rev-vdW-DF2_zero_point_change_to_the_top_eV": -0.07, "rev-vdW-DF2_prefactor_over_the_top_at_300_°C_per_s": "2.6e+12", "log10_rate_constant_per_s": {"rev-vdW-DF2": [-13.6, -9.0, -5.8], "r²SCAN+rVV10": [-14.8, -10.0, -6.6], "optB88-vdW": [-15.3, -10.5, -7.0], "RPBE": [-18.4, -13.0, -9.2], "range": [4.8, 4.0, 3.4], "range_without_RPBE": [1.7, 1.5, 1.2]}}, "backward": {"rev-vdW-DF2_zero_point_change_to_the_top_eV": -0.04, "rev-vdW-DF2_prefactor_over_the_top_at_300_°C_per_s": "7.4e+12", "log10_rate_constant_per_s": {"rev-vdW-DF2": [2.3, 4.2, 5.5], "r²SCAN+rVV10": [1.5, 3.5, 5.0], "optB88-vdW": [2.9, 4.6, 5.9], "RPBE": [2.7, 4.5, 5.8], "range": [1.4, 1.1, 0.9], "range_without_RPBE": [1.4, 1.1, 0.9]}}, "from_the_gas": {"about": "Of an ideal gas that is trapped at every collision, and then either leaves or takes this step, on 15 sites a nm².", "collisions_per_site_and_s_at_10_Pa": [16000.0, 14000.0, 13000.0], "log10_chance_per_collision": {"rev-vdW-DF2": [-11.2, -9.9, -9.0], "r²SCAN+rVV10": [-7.5, -6.8, -6.3], "optB88-vdW": [-11.2, -9.8, -8.9], "RPBE": [-19.7, -16.9, -14.9], "range": [12.2, 10.1, 8.6], "range_without_RPBE": [3.7, 3.1, 2.7]}}}, "in_rev-vdW-DF2": {"apart": {"C2H2*": "C to 1 Hf (×2)", "CH*": "C to 2 Hf and 1 N"}, "along_the_path": {"before": {"eV_against_the_top_on_the_structures_mesh": -1.58, "parting_C1–C3_Å": 1.38, "bonded": "C to 3 Hf and 1 N; C to 2 Hf"}, "top": {"eV_against_the_top_on_the_structures_mesh": 0.0, "parting_C1–C3_Å": 2.35, "bonded": "C to 3 Hf and 1 N; C to 2 Hf"}, "after": {"eV_against_the_top_on_the_structures_mesh": -1.09, "parting_C1–C3_Å": 3.24, "bonded": "C to 2 Hf and 1 N (×2)"}}, "at_the_top": {"bonds_to_the_slab_Å": {"C1–N(s)": [1.46], "C1–Hf(s)": [2.21, 2.48, 2.74], "C3–Hf(s)": [2.19, 2.25]}, "own_bonds_Å": {"C1–H2": 1.11, "C3–H4": 1.11}, "bader_charge_e": -1.2, "bader_charges_e": {"C1": -0.38, "H2": 0.0, "C3": -0.83, "H4": 0.0}, "work_function_eV": {"clean": 2.87, "with_it": 3.09}, "d_band_centre_of_the_bonded_atoms_when_clean_eV": 1.44, "largest_move_of_a_slab_atom_Å": 0.25, "wavenumbers_cm-1": "340i 233 400 427 509 547 636 681 732 1054 2884 2923", "structure_Å": "C1 0.00 0.00 1.17; H2 -0.19 0.74 1.98; C3 2.03 1.13 1.54; H4 2.59 1.23 2.49; Hf(s) -0.85 -1.63 -0.07; Hf(s) -1.89 1.50 -0.13; Hf(s) 2.17 -0.51 0.10; N(s) 0.13 0.54 -0.18; Hf(s) 1.28 2.57 0.00"}}, "notes": ["No barrier was sought between the gas and its adsorbed state."], "run_times": ["a search for a fragment's poses with the learned potential PET-MAD (84 atoms): 193 s on 16 vCPUs (Intel Xeon).", "a search for a step's saddles with the learned potential PET-MAD (84 atoms): 957 s on 16 vCPUs (AMD EPYC).", "rev-vdW-DF2 search for a saddle and its ends in our DFT code, with the learned potential PET-MAD choosing the steps (84 atoms): 458 s on 16 vCPUs (AMD EPYC).", "rev-vdW-DF2 relaxation of a slab in our DFT code (80 atoms): 41 s on 16 vCPUs (AMD EPYC).", "rev-vdW-DF2 single point on a slab in our DFT code, with a search for lower electronic states, 3 runs (80 to 84 atoms): 29 to 457 s each on 16 vCPUs (AMD EPYC, Intel Xeon).", "r²SCAN+rVV10 single point on a slab in our DFT code, with a search for lower electronic states, 2 runs (80 to 84 atoms): 399 to 520 s each on 16 vCPUs (Intel Xeon).", "optB88-vdW single point on a slab in our DFT code, with a search for lower electronic states, 2 runs (80 to 84 atoms): 95 to 164 s each on 16 vCPUs (AMD EPYC, Intel Xeon).", "RPBE single point on a slab in our DFT code, with a search for lower electronic states, 2 runs (80 to 84 atoms): 51 to 119 s each on 16 vCPUs (AMD EPYC, Intel Xeon).", "searches for saddles and their ends with a learned potential, and not DFT (84 atoms): 38 s on one shared H100.", "rev-vdW-DF2 force constants of an adsorbate by finite differences in our DFT code (84 atoms): 864 s on 16 vCPUs (Intel Xeon)."]}